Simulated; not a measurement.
{"formula": "Ca4SnTe5", "space_group": "I4/mmm", "property": "lattice thermal conductivity", "of": {"temperature_K": 300}, "method": {"name": "the phonons' Boltzmann equation with three-phonon, four-phonon and isotope scattering, and wave-like tunnelling between branches, on forces from r²SCAN+rVV10", "program": "The DFT code, phono3py 4.13 and FourPhonon 1.3, with our own scripts for the force constants", "known_error": "In our test of r²SCAN near 300 K on 44 crystals that are bonded in three dimensions, it lay typically 13% above single crystals' measured values and 50% above polycrystals', and one in ten was off by a factor of 2."}, "notes": ["The crystal is taken as perfectly ordered, and any mixing of its elements on one kind of site, as in a solid solution, would usually lower the conductivity, and greatly if their masses differ widely.", "The conductivity is a mean over directions, for the perfect lattice as it is at 0 K, whether or not that survives to this temperature.", "The force constants were fitted to the forces in 82 randomly displaced supercells, with Born charges found by perturbation theory with r²SCAN.", "The strongest bonds set the cubic forces' share, which says little of a loosely held atom.", "The carriers' medians are weighted by the heat that each mode carries, and that of the free path needn't be the product of the other two. These medians follow whichever modes still carry the heat, so more scattering can raise them.", "Branches are counted from the lowest at each wavevector.", "The phonons' mesh has 1,014 wavevectors, and a listed mode's share of the heat is that of all its equivalent wavevectors together. The modes nearest Γ also stand for the longer waves that the mesh misses, so their shares, and those of the lowest frequencies, depend on the mesh. The four-phonon rates are sampled at random, so the lifetime and share of a mode that is scattered mostly that way can be far off.", "Tunnelling between branches is in the conductivity, and is left out of the shares of the heat and of the medians.", "An element's sites are numbered in the order in which the structure lists them.", "Wavevectors q are in the reciprocal axes of the conventional cell.", "The values leave out spin–orbit coupling.", "The remaining notes are on the crystal's structure and ground state.", "Without spin–orbit coupling, a narrow gap in r²SCAN+rVV10 of a compound of Sb, Te, Hg or Tl can be too wide as well as too narrow.", "With spin–orbit coupling a gap in r²SCAN+rVV10 is usually too narrow, so it needn't be nearer the real one than the gap without."], "caution": "Some of these results are doubtful; see the notes after them.", "structure": {"cell": {"a": 4.487, "c": 31.831}, "sites": [["Ca", "4e", 0, 0, 0.2003], ["Ca", "4e", 0, 0, 0.3999], ["Sn", "2a", 0, 0, 0], ["Te", "2b", 0, 0, 0.5], ["Te", "4e", 0, 0, 0.1001], ["Te", "4e", 0, 0, 0.3]], "relaxed_in": "r²SCAN+rVV10", "starting_structure": "a calculated one from the Alexandria database"}, "values": {"conductivity_W_per_m_K": 3.7, "conductivity_by_axis_W_per_m_K": {"a": 4.3, "b": 4.3, "c": 2.4}, "isotopically_pure_conductivity_W_per_m_K": 3.8, "conductivity_in_100_nm_grains_W_per_m_K": 2.8, "conductivity_by_axis_within_one_100_nm_grain_W_per_m_K": {"a": 3.5, "b": 3.5, "c": 1.5}, "frequency_below_which_heat_is_carried_in_100_nm_grains_cm-1": {"50%": 64, "90%": 101}, "percent_of_heat_by_the_lowest_three_branches_in_100_nm_grains": 34, "lattice_thermal_diffusivity_mm2_per_s": 3.0, "isochoric_heat_capacity_MJ_per_m3_K": 1.25, "heat_carriers": {"median_free_path_nm": 17, "median_speed_km_per_s": 1.8, "median_lifetime_ps": 8.4, "percent_of_heat_capacity_that_carries_half_the_heat": 5.3}, "frequency_below_which_heat_is_carried_cm-1": {"50%": 56, "90%": 95}, "percent_of_heat_by_frequency_cm-1": {"0 to 20": 14, "20 to 40": 17, "40 to 60": 25, "60 to 80": 24, "80 to 100": 13, "100 to 120": 4, "over 120": 5}, "percent_of_heat_by_branch": {"1": 19, "2": 14, "3": 12, "4": 7, "5": 6, "6": 4, "7 to 30": 39}, "modes_that_carry_the_most_heat": [{"branch": 1, "at": "q = (1/13, 0, 0)", "equivalent_wavevectors": 4, "frequency_cm-1": 11, "speed_km_per_s": 1.9, "lifetime_ps": 350, "percent_of_heat": 4.1}, {"branch": 1, "at": "q = (0, 0, 1/3)", "equivalent_wavevectors": 2, "frequency_cm-1": 6, "speed_km_per_s": 1.8, "lifetime_ps": 910, "percent_of_heat": 2.4}, {"branch": 2, "at": "q = (0, 0, 1/3)", "equivalent_wavevectors": 2, "frequency_cm-1": 6, "speed_km_per_s": 1.8, "lifetime_ps": 910, "percent_of_heat": 2.4}, {"branch": 3, "at": "q = (1/13, 0, 1/3)", "equivalent_wavevectors": 8, "frequency_cm-1": 24, "speed_km_per_s": 3.6, "lifetime_ps": 20, "percent_of_heat": 1.4}, {"branch": 2, "at": "q = (1/13, 1/13, 0)", "equivalent_wavevectors": 4, "frequency_cm-1": 15, "speed_km_per_s": 1.8, "lifetime_ps": 150, "percent_of_heat": 1.3}, {"branch": 2, "at": "q = (1/13, 1/13, 1/3)", "equivalent_wavevectors": 8, "frequency_cm-1": 21, "speed_km_per_s": 3.1, "lifetime_ps": 20, "percent_of_heat": 0.9}, {"branch": 3, "at": "q = (1/13, 0, 0)", "equivalent_wavevectors": 4, "frequency_cm-1": 22, "speed_km_per_s": 3.8, "lifetime_ps": 16, "percent_of_heat": 0.8}, {"branch": 1, "at": "q = (2/13, 1/13, 0)", "equivalent_wavevectors": 8, "frequency_cm-1": 24, "speed_km_per_s": 1.7, "lifetime_ps": 68, "percent_of_heat": 0.7}], "heat_capacity_weighted_anharmonic_linewidth_percent_of_frequency": 2.1, "cubic_forces_at_classical_thermal_displacements_percent_of_harmonic": 21, "four_phonon_percent_of_heat_carrying_phonons_scattering": 20, "tunnelling_percent_of_conductivity": 6}, "ground_state": {"method": "r²SCAN+rVV10", "program": "dft", "energy_above_hull_meV_per_atom": 9, "magnetic_order": "none"}, "notes_on_the_results": {"notes": ["The conductivity would be 39% higher without four-phonon scattering, and 5% lower in the relaxation-time approximation.", "Our own correction for the longest sound waves, which phono3py's mesh samples poorly, gives 4% of the conductivity.", "The grains' walls are taken to scatter every phonon. The conductivity in grains includes 0.22 W/(m K) of tunnelling, which was calculated again with the walls' scattering added to the modes' widths. The values by axis within one grain include tunnelling.", "Tunnelling isn't calculated again for the mean values without four-phonon scattering and with one isotope of each element, but is held at 0.22 W/(m K).", "By the fitted force constants, the lowest optical mode at Γ is 31 cm⁻¹, moving the atoms mostly perpendicular to c, with 87% of its kinetic energy on Sn and 10% on Te; and the lowest mode of the waves that double the cell, at the zone-boundary point q = (0, 0, 1), is 19 cm⁻¹, moving the atoms mostly perpendicular to c, with 70% of its kinetic energy on Te (27% on Te3 and 27% on Te2), 17% on Ca and 13% on Sn. Under 40 cm⁻¹ the fit can be off by tens of cm⁻¹, and can hide a weak instability. A mode can be low because its atoms are heavy, so these shares needn't show which atom is held most loosely. But a separate calculation by frozen waves gave 5 cm⁻¹ for the lowest optical mode at Γ and 5 cm⁻¹ for the lowest mode of the waves that double the cell. So at least one of the two calculations is off there, and the conductivity may be too.", "In its harmonic spectrum, by frozen waves, a mode at Γ or on the zone's boundary is too soft, beside the calculation's noise, to be sure of its frequency or that it's real."]}, "run_times": {"this_property": ["Drawing of randomly displaced supercells: 1 s on 4 vCPUs (Intel Xeon).", "r²SCAN+rVV10 single point, 84 runs: from 10 s (50 atoms, 4 k-points) to 58 s (50 atoms, 20 k-points) on 16 vCPUs (AMD EPYC), summing to 37 min.", "r²SCAN+rVV10 single point, 2 runs (30 atoms, 6 k-points): 20 to 22 s each on 4 vCPUs (AMD EPYC).", "r²SCAN DFPT permittivity and Born charges with their ground state (10 atoms, 81 k-points, 392-point k-mesh for the density and further k-points of its own for the field's response): 56 s on 16 vCPUs (AMD EPYC).", "phono3py and FourPhonon, phonon Boltzmann transport with three-phonon scattering and randomly sampled four-phonon processes, after a fit of force constants to given forces (10 atoms, 1,014 three-phonon q-points): 5.0 min on 16 vCPUs (AMD EPYC).", "Together these used 12 vCPU-hours."]}}